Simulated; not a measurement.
{"material": "amorphous SiO₂/largely crystalline HfO₂ with an oxide layer of 75% Gd and 25% Zr", "family": "dipole layers between amorphous silica and largely crystalline hafnia", "design": {"dopant": "Zr", "codopant": "Gd", "share": 75}, "added_cations_1e14_per_cm2": {"Gd": 5.44, "Zr": 1.81}, "method": "Learned potentials made this structure. NEP89 quenched the two films, and PET-MAD relaxed them, and then, with every mass set to 25 u, melted the middle of the stack at 5000 K, held it at 3200 K for 4.5 ps, cooled it to 1400 K in 9 ps and then to 100 K, and relaxed it. r²SCAN in VASP at 420 eV (PAW, Γ point, dipole correction) then relaxed it for up to 12 steps, towards 0.12 eV/Å. Atoms tagged 0 stayed where the potentials put them, and those tagged 2 moved as one body. A threshold shift is the vacuum step of a blank, which is the same stack with a layer of HfO₂, less this stack's. The learned potential is poor for open 4f shells, so it melted Y in place of Gd, and only the DFT relaxation tells the two apart. There Gd is trivalent, with its 4f electrons held in the core, so their levels are left out of the gap. Our DFT code has no PAW file of Eu, Gd or Yb with 4f in the core, so VASP calculated these cells. The undoped ones are our DFT code's.", "check_against_measurements": "This method missed its check: for six elements, differences between mean shifts were 0.32 V off, where 0.25 was allowed and predicting no change gives 0.44. That supports a large change's direction, and not its size. The other quantities are unchecked. Measured with Gd alone, in other stacks: about −0.35 V from a cap of unknown dose, though +0.11 V without the gate's silicon overlayer (Caraveo-Frescas et al., Applied Physics Letters, 2012). No measured shift was compared for Zr.", "limits": "There is no silicon channel, gate metal or fixed charge, and the layer was put at the interface by hand. The potentials have no explicit long-range electrostatics. PET-MAD's energies favour large dipoles more than r²SCAN's do, so it probably exaggerates differences between layers. The slab's free faces can set its gap. The melt's height is fixed by an assumed volume for each oxide, which the added thickness mostly repeats.", "note": "This is one small glass. Its step scatters from glass to glass by 0.6 to 1.2 V, depending on the layer, so only the mean of many is a prediction. A state's shares are of its weight inside VASP's PAW spheres, and another division would give other shares.", "zero_of_the_shifts": "The blank only adds HfO₂ to HfO₂, which should shift nothing, yet its vacuum step lies 0.26 ± 0.05 V from that of the stack with no layer, for an unknown cause. So the zero of these shifts is unsure by about that much, and those from the blank were mostly more negative than the measured ones. This layer's mean shift is negative from the blank and positive from the stack with no layer, so the calculation doesn't show which way it moves a threshold.", "threshold_shift_of_all_cells_V": {"mean": -0.244, "standard_error": 0.07, "cells": 128, "mean_from_the_stack_with_no_layer": 0.021}, "r2SCAN": {"vacuum_step_hafnia_less_silica_eV": -1.243, "slab_gap_eV": 4.304, "highest_filled_state_shares": {"Si": 0.0, "O": 0.94, "Hf": 0.04, "Gd": 0.01, "Zr": 0.01}, "lowest_empty_state_shares": {"Si": 0.0, "O": 0.17, "Hf": 0.67, "Gd": 0.06, "Zr": 0.1}, "threshold_shift_V": -0.283, "largest_force_left_eV_per_angstrom": 0.137, "dopants": {"Gd": {"effective_coordination_number": 5.01, "oxygen_bond_angstrom": 2.286, "share_of_its_oxygens_on_Si": 0.41, "share_of_its_oxygens_on_Hf": 0.5}, "Zr": {"effective_coordination_number": 4.98, "oxygen_bond_angstrom": 2.065, "share_of_its_oxygens_on_Si": 0.45, "share_of_its_oxygens_on_Hf": 0.55}}, "Si_O_Si_bridges": 42, "oxygens_on_one_Si": 12, "O_O_bonds": 0}, "structure_from_the_learned_potentials": {"cell_angstrom": [10.5, 10.5, 29.0], "elements": "Si Si O O Si O Si O Si Si O O O O O O Si O O Si O O Si O O O O O Si O O O O Si O O Si Si O O Si O Si Si O O Si Si O O O O O O Si O O O O O O O Si O O Si O Si Si O O Si O O O Hf Hf O Hf Hf O Hf Hf O O O O O O Hf O O O O O O O O O Hf Hf O O O Hf Hf O O O Hf O O O O Hf O Hf O O Hf Hf O Hf Hf Hf Hf O O O O O Hf O Hf O O O O O Hf O O O Hf O Gd Gd Zr Gd O O Gd O O O O O Gd O O O O Zr O Gd", "tags": "101011110001111000100001101100000001100111100011101010011100011000010001112212221112122122111221222121121112122221211122121121211122221121211122111111111111111111111", "positions_angstrom": [[1.282, 8.834, 14.916], [3.743, 7.962, 6.04], [7.527, 0.328, 11.792], [6.683, 7.696, 7.935], [7.846, 9.564, 10.808], [1.17, 7.793, 9.382], [3.688, 8.811, 13.378], [2.741, 5.646, 9.145], [7.82, 4.75, 7.093], [2.595, 2.684, 7.37], [5.491, 1.182, 6.207], [0.352, 1.743, 10.829], [4.546, 2.783, 12.641], [4.326, 8.021, 14.634], [4.161, 8.068, 11.977], [7.615, 5.301, 8.612], [2.109, 6.927, 8.35], [10.08, 1.79, 8.206], [5.978, 6.744, 10.37], [6.416, 6.373, 8.82], [4.412, 10.348, 8.169], [3.906, 3.559, 7.689], [4.159, 0.345, 6.632], [8.533, 5.786, 12.563], [4.35, 5.412, 12.078], [9.396, 4.462, 6.93], [7.779, 3.955, 14.384], [6.66, 3.97, 11.909], [6.806, 7.455, 6.324], [1.114, 6.364, 7.218], [6.284, 1.548, 8.703], [2.072, 2.208, 8.806], [2.573, 7.153, 5.188], [4.028, 4.717, 8.81], [5.128, 5.672, 8.157], [9.213, 3.34, 12.149], [10.494, 8.92, 9.15], [6.64, 1.864, 7.138], [7.368, 5.939, 6.068], [4.932, 0.619, 10.748], [10.466, 2.294, 12.357], [1.207, 3.014, 13.087], [7.765, 7.12, 13.028], [9.496, 8.738, 6.396], [3.752, 9.564, 5.74], [1.523, 3.654, 6.696], [8.045, 4.232, 12.791], [0.73, 1.396, 9.3], [4.618, 3.905, 10.103], [0.493, 5.216, 5.0], [10.214, 9.218, 14.969], [6.892, 3.44, 6.861], [1.244, 7.301, 15.452], [9.544, 8.254, 7.957], [1.056, 6.641, 5.626], [9.355, 9.357, 10.243], [6.196, 6.797, 13.021], [0.885, 10.281, 9.038], [3.296, 7.754, 7.605], [2.926, 1.389, 6.479], [8.011, 1.134, 6.74], [3.377, 7.446, 17.539], [5.038, 4.0, 11.662], [10.473, 7.84, 5.443], [5.292, 7.533, 5.708], [9.605, 1.288, 6.712], [10.063, 10.273, 6.33], [5.535, 0.242, 9.318], [0.107, 3.94, 5.992], [7.954, 8.522, 5.853], [10.096, 2.412, 5.604], [5.145, 6.797, 11.799], [0.697, 2.383, 20.288], [0.673, 9.318, 20.37], [1.945, 4.1, 22.183], [8.664, 0.599, 23.564], [7.227, 9.397, 18.724], [4.663, 7.605, 21.989], [3.418, 0.601, 23.574], [6.078, 2.351, 22.464], [8.632, 2.258, 20.274], [5.113, 8.054, 16.46], [5.915, 0.702, 16.234], [9.915, 4.103, 21.978], [5.5, 4.162, 18.232], [9.914, 0.602, 21.982], [4.714, 2.355, 23.94], [5.881, 5.95, 20.299], [4.663, 0.605, 21.986], [0.831, 5.851, 22.464], [2.064, 8.888, 13.485], [3.321, 5.925, 20.068], [6.293, 6.162, 16.545], [9.912, 7.602, 21.979], [1.944, 7.603, 22.184], [8.067, 4.394, 18.927], [9.962, 2.354, 23.938], [7.522, 9.352, 23.988], [7.521, 5.847, 23.993], [6.814, 5.918, 18.498], [6.078, 9.351, 22.466], [4.701, 2.1, 15.546], [6.727, 0.526, 14.353], [2.271, 2.352, 24.0], [10.011, 7.723, 19.802], [9.923, 0.557, 19.828], [1.391, 2.72, 16.149], [2.272, 9.352, 23.999], [5.897, 9.443, 20.367], [3.416, 7.602, 23.576], [7.193, 0.601, 22.173], [4.664, 4.109, 21.989], [1.943, 0.602, 22.186], [0.516, 7.951, 18.023], [0.831, 2.351, 22.468], [5.764, 2.392, 20.327], [4.112, 4.1, 19.705], [7.211, 2.464, 16.738], [9.963, 9.348, 23.939], [8.667, 7.598, 23.565], [7.233, 2.384, 18.818], [7.52, 2.349, 23.987], [4.556, 0.592, 19.913], [4.339, 7.555, 19.917], [0.83, 9.351, 22.467], [9.809, 3.93, 19.894], [7.194, 4.101, 22.174], [5.942, 0.704, 18.418], [8.426, 0.612, 18.409], [8.708, 9.3, 20.076], [7.19, 7.599, 22.18], [3.416, 4.101, 23.575], [9.962, 5.849, 23.936], [8.666, 4.099, 23.563], [0.122, 5.809, 20.221], [4.439, 9.914, 16.782], [4.713, 5.852, 23.95], [10.239, 5.28, 16.246], [2.27, 5.852, 23.995], [1.589, 2.421, 18.137], [8.399, 7.315, 18.433], [5.779, 7.785, 18.501], [4.715, 9.354, 23.945], [6.076, 5.849, 22.472], [3.597, 4.642, 15.372], [2.127, 5.641, 16.612], [2.842, 2.801, 14.468], [2.094, 9.217, 17.862], [9.643, 3.332, 15.893], [0.99, 0.46, 18.371], [6.943, 9.256, 16.654], [5.757, 4.084, 15.822], [8.219, 7.705, 14.433], [3.394, 9.416, 19.532], [3.33, 2.079, 19.376], [4.215, 10.352, 13.338], [2.522, 4.224, 18.346], [8.597, 10.042, 13.771], [10.176, 3.088, 18.063], [9.906, 1.154, 13.363], [7.926, 8.404, 12.001], [1.999, 9.807, 15.99], [5.612, 0.981, 12.586], [6.704, 9.604, 9.662], [9.546, 7.33, 16.192]]}, "structure_after_r2SCAN": {"cell_angstrom": [10.5, 10.5, 29.0], "elements": "Si Si O O Si O Si O Si Si O O O O O O Si O O Si O O Si O O O O O Si O O O O Si O O Si Si O O Si O Si Si O O Si Si O O O O O O Si O O O O O O O Si O O Si O Si Si O O Si O O O Hf Hf O Hf Hf O Hf Hf O O O O O O Hf O O O O O O O O O Hf Hf O O O Hf Hf O O O Hf O O O O Hf O Hf O O Hf Hf O Hf Hf Hf Hf O O O O O Hf O Hf O O O O O Hf O O O Hf O Gd Gd Zr Gd O O Gd O O O O O Gd O O O O Zr O Gd", "tags": "101011110001111000100001101100000001100111100011101010011100011000010001112212221112122122111221222121121112122221211122121121211122221121211122111111111111111111111", "positions_angstrom": [[1.436, 8.876, 14.683], [3.743, 7.962, 6.04], [7.632, 0.396, 11.659], [6.683, 7.696, 7.935], [7.886, 9.601, 10.708], [1.185, 7.785, 9.39], [3.792, 8.91, 13.222], [2.743, 5.645, 9.139], [7.82, 4.75, 7.093], [2.595, 2.684, 7.37], [5.491, 1.182, 6.207], [0.418, 1.633, 10.828], [4.719, 2.842, 12.566], [4.431, 8.116, 14.474], [4.321, 8.142, 11.863], [7.615, 5.301, 8.612], [2.109, 6.927, 8.35], [10.08, 1.79, 8.206], [6.051, 6.743, 10.361], [6.416, 6.373, 8.82], [4.412, 10.348, 8.169], [3.906, 3.559, 7.689], [4.159, 0.345, 6.632], [8.608, 5.832, 12.215], [4.407, 5.442, 12.016], [9.396, 4.462, 6.93], [7.898, 3.997, 14.064], [6.742, 4.034, 11.64], [6.806, 7.455, 6.324], [1.114, 6.364, 7.218], [6.284, 1.548, 8.703], [2.072, 2.208, 8.806], [2.573, 7.153, 5.188], [4.028, 4.717, 8.81], [5.128, 5.672, 8.157], [9.265, 3.357, 11.814], [10.529, 8.91, 9.127], [6.64, 1.864, 7.138], [7.368, 5.939, 6.068], [4.943, 0.58, 10.718], [10.471, 2.347, 12.254], [1.158, 3.121, 13.018], [7.862, 7.11, 12.836], [9.496, 8.738, 6.396], [3.752, 9.564, 5.74], [1.523, 3.654, 6.696], [8.14, 4.282, 12.482], [0.751, 1.364, 9.269], [4.592, 3.868, 10.065], [0.493, 5.216, 5.0], [10.381, 9.281, 14.822], [6.892, 3.44, 6.861], [1.438, 7.322, 15.13], [9.544, 8.254, 7.957], [1.056, 6.641, 5.626], [9.418, 9.364, 10.232], [6.301, 6.741, 12.988], [0.918, 10.264, 8.959], [3.296, 7.754, 7.605], [2.926, 1.389, 6.479], [8.011, 1.134, 6.74], [3.668, 7.445, 17.338], [5.12, 4.053, 11.561], [10.473, 7.84, 5.443], [5.292, 7.533, 5.708], [9.605, 1.288, 6.712], [10.063, 10.273, 6.33], [5.547, 0.229, 9.288], [0.107, 3.94, 5.992], [7.954, 8.522, 5.853], [10.096, 2.412, 5.604], [5.228, 6.818, 11.776], [0.965, 2.399, 19.937], [0.938, 9.316, 20.013], [2.215, 4.106, 21.807], [8.934, 0.605, 23.189], [7.5, 9.412, 18.395], [4.933, 7.611, 21.613], [3.688, 0.607, 23.198], [6.349, 2.357, 22.088], [8.906, 2.268, 19.918], [5.343, 8.072, 16.231], [6.031, 0.743, 16.037], [10.185, 4.109, 21.602], [5.761, 4.2, 17.903], [10.184, 0.608, 21.606], [4.984, 2.361, 23.565], [6.167, 5.958, 19.961], [4.934, 0.611, 21.61], [1.101, 5.857, 22.088], [2.165, 8.967, 13.223], [3.618, 5.883, 19.744], [6.493, 6.226, 16.252], [10.182, 7.608, 21.603], [2.214, 7.609, 21.808], [8.33, 4.408, 18.572], [10.232, 2.36, 23.562], [7.792, 9.358, 23.612], [7.791, 5.853, 23.617], [7.07, 5.923, 18.175], [6.348, 9.357, 22.09], [4.831, 2.116, 15.358], [6.821, 0.54, 14.181], [2.541, 2.358, 23.624], [10.295, 7.725, 19.446], [10.178, 0.562, 19.473], [1.63, 2.574, 15.894], [2.542, 9.358, 23.623], [6.201, 9.468, 20.016], [3.686, 7.608, 23.2], [7.463, 0.607, 21.797], [4.934, 4.115, 21.613], [2.214, 0.608, 21.81], [0.856, 7.895, 17.719], [1.101, 2.357, 22.092], [6.032, 2.413, 19.972], [4.392, 4.062, 19.374], [7.375, 2.421, 16.427], [10.233, 9.354, 23.563], [8.937, 7.604, 23.189], [7.507, 2.397, 18.486], [7.79, 2.355, 23.611], [4.824, 0.556, 19.57], [4.592, 7.526, 19.567], [1.1, 9.357, 22.091], [10.064, 3.941, 19.526], [7.464, 4.107, 21.798], [6.251, 0.713, 18.136], [8.706, 0.62, 18.054], [8.994, 9.305, 19.701], [7.46, 7.605, 21.805], [3.686, 4.107, 23.199], [10.232, 5.855, 23.56], [8.937, 4.105, 23.187], [0.382, 5.809, 19.852], [4.591, 9.913, 16.721], [4.983, 5.858, 23.574], [10.532, 5.198, 15.909], [2.54, 5.858, 23.619], [1.853, 2.41, 17.871], [8.677, 7.302, 18.101], [6.081, 7.795, 18.212], [4.985, 9.36, 23.569], [6.346, 5.855, 22.096], [3.777, 4.671, 15.112], [2.34, 5.7, 16.39], [2.995, 2.837, 14.224], [2.399, 9.263, 17.605], [9.96, 3.187, 15.477], [1.247, 0.457, 18.075], [7.103, 9.302, 16.318], [5.96, 4.126, 15.503], [8.455, 7.659, 14.192], [3.661, 9.395, 19.317], [3.621, 2.04, 19.026], [4.299, 10.452, 13.248], [2.785, 4.188, 18.056], [8.69, 10.042, 13.676], [10.436, 3.073, 17.73], [9.867, 1.363, 13.41], [7.845, 8.445, 11.88], [2.236, 9.813, 15.72], [5.734, 1.027, 12.482], [6.75, 9.623, 9.568], [9.785, 7.238, 15.929]]}, "run_times": ["melt and quench of 2 cells with the learned potential PET-MAD, 64 runs (165 atoms): 2,067 to 12,737 s each on 4 vCPUs (AMD EPYC, Intel Xeon).", "r²SCAN relaxation in VASP, 128 runs (165 atoms): 1,001 to 4,158 s each on 16 vCPUs (AMD EPYC, Intel Xeon).", "HSE06 single point in VASP, 4 runs (165 atoms): 1,374 to 1,859 s each on 16 vCPUs (AMD EPYC, Intel Xeon)."]}